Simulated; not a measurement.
{"formula": "LaYO3", "space_group": "Ibca", "property": "orbital make-up of the electronic states", "method": {"name": "r²SCAN, with Löwdin's projections of the states", "program": "our DFT code", "known_error": "In our tests on 61 crystals, our DFT code and VASP agreed within 0.05 eV on a centre and 1 point on a share nine times in ten, but another choice of orbitals often changes a share by 10 to 60% of itself, and typically moves a centre by 0.1 eV, or by 0.3 for an early metal's d and 0.7 for a metal's p."}, "notes": ["Our DFT code projects the states on free atoms' orbitals, made orthogonal by Löwdin's method, and our own script averages over energy, so counts and shares are approximate.", "A shell's centre is the mean energy of the middle 80% of its filled states, over all its element's atoms, and its marks are the means around their 10% and 90% points. Its count includes its share of the bonds, so a formally empty shell has one too.", "What a shell has below the lowest energy that is counted, as in the 2s bands of N, O and F, is left out, so its count can be short.", "Energies are from the valence-band top, and states are counted down to −12 eV. A shell may have gaps between its marks, so its centre is a mean and needn't be a level. Weight in a distant band can pull a mark far out, and the centre too.", "The shares of the highest filled and the lowest empty state are means over any states that are degenerate with them. Those within 0.3 eV can differ, since a flatter band nearby can outweigh that state.", "The d shells of La and Y are wide enough to take in part of the neighbours' states, so their weight in the filled states can be too high.", "The f shell of La is empty in the free atom, so its count is mixed in from other states, and its weight in the filled states depends much on the projection.", "r²SCAN puts the empty f levels of La too low, so their share of the lowest empty states can be too high.", "The remaining notes are on the crystal's structure and ground state.", "The gap in r²SCAN is typically 20 to 30% too narrow, by our tests."], "caution": "Some of these results are doubtful; see the notes after them.", "values": {"filled_shells": {"La 5d": {"electrons_per_atom": 1.2, "centre_eV": -1.86, "lower_mark_eV": -2.6, "upper_mark_eV": -0.8}, "La 4f": {"electrons_per_atom": 0.2, "centre_eV": -0.89, "lower_mark_eV": -2.1, "upper_mark_eV": -0.2}, "Y 4d": {"electrons_per_atom": 1.2, "centre_eV": -1.77, "lower_mark_eV": -2.5, "upper_mark_eV": -0.8}, "O 2p": {"electrons_per_atom": 4.8, "centre_eV": -1.3, "lower_mark_eV": -2.4, "upper_mark_eV": -0.3}}, "shares_within_0.3_eV_of_the_valence_band_top_percent": {"O 2p": 90, "La 4f": 3, "La 5d": 1, "Y 4d": 1, "the rest": 5}, "shares_within_0.3_eV_of_the_conduction_band_bottom_percent": {"La 5d": 29, "Y 4d": 11, "O 2p": 9, "La 4f": 8, "the rest": 44}, "shares_of_the_highest_filled_state_percent": {"O 2p": 90, "La 4f": 1, "Y 4d": 1, "the rest": 8}, "shares_of_the_lowest_empty_state_percent": {"La 5d": 15, "La 4f": 7, "O 2p": 6, "Y 4d": 3, "the rest": 69}}, "structure": {"cell": {"a": 10.971, "b": 10.992, "c": 11.023}, "sites": [["La", "8a", 0, 0, 0], ["La", "8d", 0.25, 0.2236, 0], ["Y", "8c", 0.2182, 0, 0.25], ["Y", "8e", 0, 0.25, 0.2779], ["O", "16f", 0.098, 0.142, 0.1342], ["O", "16f", 0.1308, 0.1037, 0.8497], ["O", "16f", 0.1404, 0.1262, 0.3907]], "relaxed_in": "r²SCAN", "starting_structure": "an ordered model of a disordered alloy, made by putting other elements into a structure from the Materials Project or the Crystallography Open Database and relaxing it with the learned potential PET-OMat"}, "ground_state": {"method": "r²SCAN", "program": "our DFT code", "energy_above_hull_meV_per_atom": 32, "magnetic_order": "none"}, "notes_on_the_results": {"notes": ["The rest of the states lies in shells that aren't named, such as most elements' outer s, or in no orbital, as between the atoms. At the conduction-band bottom it is so large that the named shells are a poor description. Most metals' empty p shells aren't projected on, so their neighbours' counts and shares take in part of that weight.", "The remaining notes are on the crystal's structure and ground state.", "Another structure of this formula, one from the Materials Project in space group Pnma, lies 16 meV per atom below the crystal."]}, "run_times": {"this_property": ["Our DFT code, r²SCAN single point with density of states (40 atoms, 4×4×4 k-mesh, 7×7×7 k-mesh for the density of states): 1.8 min on 16 vCPUs (AMD EPYC)."]}}